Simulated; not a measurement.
{"formula": "CaCuIn2", "space_group": "Cmcm", "property": "Seebeck coefficient against doping and temperature", "of": {"carriers": "electrons"}, "method": {"name": "Boltzmann equation at a constant relaxation time, on HSE06's bands with spin–orbit coupling, as our own script fitted them to its levels and r²SCAN's", "program": "The DFT code and BoltzTraP2 26.3.1", "known_error": "In our tests on five undoped semimetals at 300 K, it had the wrong sign in two, and missed the measured coefficients by 8 to 79 μV/K, while it gave another, Fe₂VAl, a false gap of about 1 eV. In later tests with the DFT code on ScAs and WSi₂, whose bands overlap by over 1 eV, it had the right signs, and missed their small coefficients by up to 7 μV/K. Our only test on a doped crystal whose bands overlap by over 0.1 eV in r²SCAN was Cu₃SbSe₄, which is really a semiconductor, and there it missed measured coefficients by up to 370 μV/K."}, "notes": ["Each mass is that of one parabolic band with as many electrons and the same conductivity or Seebeck coefficient. Those are of the electrons alone, and count the undoped crystal's own among them. The Seebeck mass is null where no such band was found.", "The values without an axis are for grains of all orientations side by side.", "While one sign of carrier conducts, the coefficient depends on how the relaxation time changes with energy, and not on its length. The second set of values has scattering in proportion to the density of states, which in doped crystals missed measurements by more, nearly always falling short, and sometimes had the wrong sign. Among undoped semimetals it had the measured sign in CoSi, NbP, NbAs, TaAs and ScAs, but on r²SCAN's bands not in Fe₂VAl.", "Doping only moves the Fermi level in the static crystal's bands, which is crude at 10²¹ per cm³. Phonon drag and polarons are left out, and whether the crystal can be so doped or so heated isn't calculated."], "caution": "Some of these results are doubtful; see the notes after them.", "values": {"seebeck_coefficient_microvolt_per_K": null}, "structure": {"cell": {"a": 4.432, "b": 10.74, "c": 7.431}, "sites": [["Ca", "4c", 0, 0.067, 0.25], ["Cu", "4c", 0, 0.7846, 0.25], ["In", "8f", 0, 0.3557, 0.0516]], "relaxed_in": "r²SCAN", "starting_structure": "a measured one from the Crystallography Open Database"}, "ground_state": {"method": "r²SCAN", "program": "dft", "energy_above_hull_meV_per_atom": 39, "magnetic_order": "none"}, "notes_on_the_results": {"notes": ["The interpolation misses further points by about 24 meV, which is more than our check allows. So the figures are only a guide, and aren't counted as this crystal's values.", "The bands are r²SCAN's, corrected by a fit to HSE06's own levels at 54 k-points. Near the edges the fit misses a point that is left out of it by about 18 meV, on average.", "The bands have an overlap of 2.54 eV, against an overlap of 2.12 eV in r²SCAN with spin–orbit coupling. A narrow gap or an overlap can change much with the method, and these results with it. HSE06 was made self-consistent on a thin k-mesh, which can widen a narrow gap by about 0.05 eV.", "Within 0.3 eV of their bottom, the conduction bands have minima at a point near k = (0.35, 0, 0) (2 valleys), at a point near k = (0.4, 0.33, 0.5) (4 valleys, 0.16 eV higher), at a point near k = (0.31, 0.17, 0.5) (4 valleys, 0.19 eV higher), at the zone-boundary point k = (0.5, 0.5, 0.5) (2 valleys, 0.21 eV higher) and further off at other points. Here k is in the reciprocal axes of the conventional cell. Valleys with a barrier of under 15 meV between them count as one.", "BoltzTraP2 interpolated the bands from 816 k-points that symmetry leaves distinct, and misses further points in and around the overlap by about 24 meV.", "If the real crystal has a gap, even HSE06 may leave it too narrow or closed, since the structure was relaxed without one, which can move the bonds that set it.", "The undoped crystal's own electrons and holes change the coefficient by 10 μV/K or more up to 10²¹ per cm³ at 300 K, up to 10²¹ at 600 K and up to 10²¹ at 900 K, and the second set's often at heavier doping and lower temperature too. Those values, of which some even have their sign reversed, hang on the overlap, and on giving electrons and holes the same relaxation time.", "The undoped values hang on the overlap, and the coefficient above all on the assumption that electrons and holes have the same relaxation time.", "No doping that was calculated gives the coefficient the carriers' own sign, so they have no power factor."]}, "run_times": {"this_property": ["r²SCAN+SOC single point with band energies, 14 runs (8 atoms, 288 k-points): from 17 s (bands at 5 k-points) to 38 s (bands at 87 k-points) on 16 vCPUs (AMD EPYC), summing to 6.8 min.", "Gaussian-process model of a hybrid's correction to the bands, 4 runs: 2 s each on 4 vCPUs (AMD EPYC), summing to 8 s.", "HSE06+SOC single point with band energies, 3 runs (8 atoms, 32 k-points, light settings): from 8.0 min (bands at 12 k-points) to 10 min (bands at 18 k-points) on 16 vCPUs (AMD EPYC), summing to 26 min.", "BoltzTraP2, band interpolation and Boltzmann transport (8 atoms, 12 bands, 816 irreducible k-points): 42 s on 4 vCPUs (AMD EPYC).", "BoltzTraP2, band interpolation and search for valleys (8 atoms, 12 bands, 816 irreducible k-points): 30 s on 4 vCPUs (AMD EPYC).", "Together these used 8.9 vCPU-hours."]}}